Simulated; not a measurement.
{"formula": "Dy2MgGe2", "space_group": "P4/mbm", "property": "surface energy and work function", "of": {"face": "(1 1 0)", "termination": "half a plane of Mg, with Dy at 0.74 Å beneath it as cut"}, "method": {"name": "r²SCAN on a slab", "program": "our DFT code", "known_error": "In our r²SCAN tests, work functions were 0.2 eV too low on average and up to 0.7 (37 faces of 16 crystals), and five elements' mean surface energies within 21% of measurement; compounds' are untested."}, "notes": ["The surface stress is rough: in our test on one face of a metal, it went from 0.8 to 1.9 N/m with the mesh and the thickness.", "The cut leaves half of one plane on each side, and a face that ends in a whole plane can have very different values.", "The cut breaks 18.5 Dy–Mg (3.40 Å), 9.2 Dy–Ge (2.94 Å) and 9.2 Mg–Ge (2.87 Å) bonds per nm², for the two new faces together.", "The slab is bare and stoichiometric. A learned potential (PET-OMat) chose its cut and starting positions, from which r²SCAN relaxed it. A reconstruction may have been missed, and no other thickness was tried.", "The remaining notes are on the crystal's structure and ground state.", "Dy is calculated as trivalent, with its 4f electrons held in the core, so their moment and levels are left out. Its PAW file is pslibrary's, regenerated with an added f projector that was set by agreement with VASP."], "values": {"surface_energy_J_per_m2": 1.43, "work_function_eV": 3.38, "tensile_surface_stress_averaged_over_directions_N_per_m": 0.9, "outer_atoms_move_out_from_slab_middle_A": {"Mg": -0.1}}, "structure": {"cell": {"a": 7.241, "c": 4.223}, "sites": [["Dy", "4g", 0.1779, 0.6779, 0], ["Mg", "2b", 0, 0, 0.5], ["Ge", "4h", 0.3774, 0.8774, 0.5]], "relaxed_in": "r²SCAN", "starting_structure": "a calculated one from the Materials Project", "slab": {"atoms": 30, "thickness_A": 15.4, "surface_cell": {"a": 4.22, "b": 10.24, "gamma": 90.0}}}, "ground_state": {"method": "r²SCAN", "program": "our DFT code", "energy_above_hull_meV_per_atom": 0, "magnetic_order_without_4f_moments": "none"}, "notes_on_the_results": {"notes": ["Another cut of this face gives 1.49 J/m², as the mean of its two sides."]}, "run_times": {"this_property": ["The learned potential PET-OMat, first guess at the structure, which DFT may not use (10 atoms): 9 s on 4 vCPUs (Intel Xeon).", "The learned potential PET-OMat, screening and relaxations of candidate slabs, 4 runs (at most 112 atoms): from 34 s (1 face) to 2.7 min (12 faces) on 16 vCPUs (AMD EPYC), summing to 5.0 min.", "Our DFT code, r²SCAN relaxation in a fixed cell, 5 runs (cell with vacuum): from 33 s (20 atoms, 45 k-points, 5 steps) to 54 s (30 atoms, 36 k-points, 5 steps) on 16 vCPUs, summing to 3.8 min.", "Our DFT code, r²SCAN single point, 9 runs: from 10 s (10 atoms, 1,024 k-points) to 63 s (30 atoms, 78 k-points, cell with vacuum) on 16 vCPUs, summing to 5.9 min.", "Together these used 3.9 vCPU-hours.", "These runs were for 5 cuts of its faces together."]}}